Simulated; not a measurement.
{"formula": "Cs2NaFe(CN)6", "space_group": "P2_1/c", "property": "effective masses", "method": {"name": "r²SCAN without spin–orbit coupling or phonons, as the bare bands' conductivity masses, averaged over each edge's carriers at 300 K", "program": "The DFT code and BoltzTraP2 26.3.1", "known_error": "We have no test on magnets or on bands as narrow as its electrons' and holes', whose masses depend strongly on the functional, and whose real carriers often hop as small polarons."}, "notes": ["A carrier's mass is the harmonic mean over directions.", "The distance to the next band is the least at one k-point, among the states within 0.1 eV of the edge.", "A density-of-states mass is that of one band with both spins which would hold as many carriers.", "The moments are held in their order, which a real crystal may have lost at 300 K. Another order, even of nearly the same energy, can halve or double a heavy mass.", "Values are capped at 50 mₑ. A heavier mass is only rough, and the interpolation's noise can make it far too light.", "The remaining notes are on the crystal's structure and ground state.", "r²SCAN can choose the wrong magnetic order, or give one to a crystal that really has none."], "caution": "Some of these results are doubtful; see the notes after them.", "values": {"electron_mass_mₑ": 29, "electron_masses_by_direction_mₑ": {"at 15° from a": 16, "along b": 36, "at 15° from the normal to the ab plane": "over 50"}, "electron_density_of_states_mass_mₑ": 8.7, "effective_density_of_conduction_states_at_300_K_per_cm3": 6.5e+20, "conduction_bottom_at": "Γ", "distance_to_the_next_conduction_band_of_its_spin_eV": 0.0, "distance_to_the_conduction_bottom_of_the_other_spin_eV": 3.21, "hole_mass_mₑ": 18, "hole_masses_by_direction_mₑ": {"at 5° from the normal to the ab plane": 14, "along b": 19, "at 5° from a": 28}, "hole_density_of_states_mass_mₑ": 9.3, "effective_density_of_valence_states_at_300_K_per_cm3": 7.1e+20, "valence_top_at": "Γ", "distance_to_the_next_valence_band_of_its_spin_eV": 0.0, "distance_to_the_valence_top_of_the_other_spin_eV": 0.6}, "structure": {"cell": {"a": 7.385, "b": 7.834, "c": 13.051, "beta": 123.8}, "sites": [["Cs", "4e", 0.2318, 0.0577, 0.7497], ["Na", "2a", 0, 0, 0], ["Fe", "2d", 0.5, 0, 0.5], ["C", "4e", 0.2699, 0.1429, 0.4767], ["C", "4e", 0.3349, 0.703, 0.9736], ["C", "4e", 0.369, 0.0083, 0.326], ["N", "4e", 0.1293, 0.2296, 0.4621], ["N", "4e", 0.2339, 0.6739, 0.4574], ["N", "4e", 0.2914, 0.0164, 0.2204]], "relaxed_in": "r²SCAN", "starting_structure": "a calculated one from the Materials Cloud three-dimensional crystals database, as copied in the data set Massive Atomic Diversity"}, "ground_state": {"method": "r²SCAN", "program": "dft", "energy_above_hull_meV_per_atom": 95, "magnetic_order": "ferromagnetic", "kind_of_order_is_decided_in_this_method": false}, "notes_on_the_results": {"notes": ["Electrons, whose edge lies at Γ: 16.0 mₑ at 15° from a, 36.2 along b and 76 at 15° from the normal to the ab plane, with a harmonic mean of 29.0. Their density-of-states mass, that of one band with both spins which would hold as many carriers as all their valleys do, is 8.73 mₑ. At the edge's own wavevector, the next band of its spin lies 0.04 eV higher. Among the states within 0.1 eV of the edge, that vertical distance falls to zero. The other spin's edge lies about 3.21 eV higher.", "The gap of these bands, 0.91 eV, is well under HSE06's, 3.08, but HSE06 can overstate the gaps of such compounds, so either may be the nearer.", "The remaining notes are on the crystal's structure and ground state.", "The crystal's relaxation began in space group P4/mnc with 32 atoms in the primitive cell, and didn't keep that symmetry.", "The magnetic order is undecided, since the lowest states are too close to rank with confidence. The spins lie 7.6 Å or more apart and hardly couple, so they would be paramagnetic at all but the lowest temperatures.", "Without a U, the gap in r²SCAN of a compound with moments on an open d shell can be several times too narrow."]}, "run_times": {"this_property": ["r²SCAN single point with band energies, 5 runs (32 atoms, 72 k-points, spin-polarised): from 43 s (bands at 5 k-points) to 2.4 min (bands at 320 k-points) on 16 vCPUs (AMD EPYC), summing to 7.3 min.", "BoltzTraP2, band interpolation and Boltzmann transport (32 atoms, 6 bands, 147 irreducible k-points): 3 s on 4 vCPUs (AMD EPYC).", "Together these used 2.0 vCPU-hours."]}}